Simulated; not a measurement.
{"formula": "ZrCl2", "space_group": "P-1", "property": "relaxed structure and formation energy", "method": {"name": "r²SCAN+rVV10", "program": "dft", "known_error": "On compounds with a large volume per atom in our tests, it missed measured formation enthalpies by 0.06 eV per atom and volumes by 1.7% on average. Its competing phases and elements may have used any of our builds. Put on one zero, their energies agreed within 0.13 meV per atom in nine of ten, but about one magnetic run in fifty ended in another state."}, "notes": ["A learned potential took the relaxation's first steps, and DFT finished it. No distortion of lower symmetry was looked for, except any that an order of spins or orbitals brings, so the crystal may be unstable against one.", "The hull is built from a list of measured and predicted phases of these elements, in the same method. Most of those were relaxed by a learned potential and then loosely by DFT, which in a few left the potential's cell as it was.", "In our tests the cohesive energies of 22 transition metals missed by 0.4 eV per atom on average, and a compound carries its elements' errors in proportion.", "A label such as Zr1 counts that element's sites, in the structure's order.", "r²SCAN+rVV10 can choose the wrong magnetic order, or give one to a crystal that really has none."], "caution": "Some of these results are doubtful; see the notes after them.", "structure": {"cell": {"a": 7.891, "b": 8.072, "c": 8.145, "alpha": 107.72, "beta": 107.89, "gamma": 107.04}, "sites": [["Zr", "2i", 0.0358, 0.1108, 0.3145], ["Zr", "2i", 0.1091, 0.3173, 0.0375], ["Zr", "2i", 0.2796, 0.0323, 0.0955], ["Cl", "2i", 0.0794, 0.2283, 0.6873], ["Cl", "2i", 0.15, 0.4617, 0.3783], ["Cl", "2i", 0.2361, 0.6938, 0.0826], ["Cl", "2i", 0.3172, 0.9246, 0.7797], ["Cl", "2i", 0.3803, 0.1497, 0.4525], ["Cl", "2i", 0.4604, 0.3764, 0.1519]], "relaxed_in": "r²SCAN+rVV10", "before_relaxation": {"source": "a calculated one from the Materials Project", "space_group": "R-3", "cell": {"a": 13.214, "c": 9.002}, "sites": [["Zr", "18f", 0.0421, 0.1546, 0.3555], ["Cl", "18f", 0.0247, 0.5843, 0.1627], ["Cl", "18f", 0.048, 0.175, 0.8229]]}}, "values": {"formation_energy_eV_per_atom": -1.963, "energy_above_hull_meV_per_atom": 77, "cohesive_energy_eV_per_atom": 4.83, "band_gap_eV": 0.56, "gap_is_direct": false, "least_direct_gap_eV": 0.61, "density_g_per_cm3": 3.8, "volume_Å3_per_atom": 23.64, "magnetic_order": "antiferromagnetic", "kind_of_order_is_decided_in_this_method": false, "net_moment_μB_per_formula_unit": 0.0, "dimensions_of_bonding": 3, "is_polar": false, "nearest_neighbours_Å": {"Zr–Cl": 2.48}, "neighbours": {"Zr1 and Zr2": "5 Cl at 2.48 to 2.77 Å and 4 Zr at 3.07 to 3.33 Å", "Zr3": "5 Cl at 2.54 to 2.90 Å and 4 Zr (2 at 3.07 and 2 at 3.09 Å)", "Cl1 and Cl3": "3 Zr at 2.56 to 2.77 Å", "Cl2, Cl5 and Cl6": "2 Zr at 2.48 to 2.54 Å (75 to 80° apart)", "Cl4": "3 Zr (1 at 2.55, 1 at 2.59 and 1 at 2.90 Å)"}, "lowest_mixture_of_other_formulas": [{"formula": "ZrCl3", "space_group": "P-1", "share_of_atoms": 0.667, "formation_energy_eV_per_atom": -2.112, "structure_is_from": "the Materials Project"}, {"formula": "ZrCl", "space_group": "R-3m", "share_of_atoms": 0.333, "formation_energy_eV_per_atom": -1.587, "structure_is_from": "the Materials Project"}], "energy_above_that_mixture_meV_per_atom": -26}, "measured": ["Measured on ZrCl2 (phase not stated): formation enthalpy -120 kcal/mol, or -1.73 eV/atom (single crystal, 298.15 K).", "Measured on ZrCl2 (phase not stated): formation enthalpy -502 kJ/mol (298.15 K).", "Measured on ZrCl2 (R3m): volume 21.33 Å³/atom (diffraction)."], "notes_on_the_results": {"notes": ["As its structure relaxed, its spins took another pattern, or gathered on other atoms, than in any order that was first compared. In most such crystals with a gap, another of our runs found a state with parallel spins that lay nearly as low, or lower. So its lead over parallel spins may not measure their coupling, and the kind of order isn't decided.", "The crystal's relaxation began in space group R-3 with 18 atoms in the primitive cell, and didn't keep that symmetry.", "Through its 5 Cl, each Zr shares an edge with 1 Zr, and corners with 6 Zr (Zr–Cl–Zr 73 to 177°).", "The formation energy is relative to ω-Zr (lower in r²SCAN+rVV10 than its usual form) and Cl₂ molecules.", "The crystal lies 77 meV per atom above another structure of this formula, a measured one (COD 1530902) in space group R3m. That structure has a formation energy of −2.040 eV per atom and 21.4 Å³ per atom, and is listed with 3 atoms in its primitive cell. On its own mesh of k-points, that structure's gap is 1.1 eV in r²SCAN+rVV10.", "Against the structure on which the magnetic orders were first compared, the lowest one's relaxation strains the crystal by up to 1.9% and shifts atoms by up to 0.19 Å.", "The band gap is indirect, from the zone-boundary point k = (0, 0, 0.5) to the zone-boundary point k = (0.5, −0.5, 0). The least direct gap lies at the zone-boundary point k = (0.5, −0.5, 0). Here k is in the reciprocal axes of the conventional cell.", "Where a spin is spread over several atoms, as here, the gap in r²SCAN+rVV10 was typically about half of HSE06's in our tests."]}, "run_times": {"relaxation_and_ground_state": ["r²SCAN+rVV10 single point (18 atoms, 3×3×3 k-mesh, spin-polarised): 16 s on 4 vCPUs (AMD EPYC).", "r²SCAN+rVV10 single point, 21 runs: from 3 s (18 atoms, 4×4×4 k-mesh, light settings) to 52 s (18 atoms, 96 k-points, spin-polarised) on 16 vCPUs (AMD EPYC), summing to 7.4 min.", "r²SCAN+rVV10 relaxation, 5 runs (18 atoms, spin-polarised): from 9 s (5×5×5 k-mesh, 2 steps) to 1.8 min (54 k-points, 11 steps) on 16 vCPUs (AMD EPYC), summing to 4.0 min.", "r²SCAN+rVV10 single point with band energies, 3 runs (18 atoms, 96 k-points, spin-polarised): from 55 s (bands at 30 k-points) to 2.2 min (bands at 196 k-points) on 16 vCPUs (AMD EPYC), summing to 4.2 min.", "Together these used 4.2 vCPU-hours."]}}